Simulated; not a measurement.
{"formula": "Ti5Ru6As", "space_group": "Immm", "property": "optical response and colour of a metal", "method": {"name": "r²SCAN", "program": "dft", "known_error": "In our tests on 21 metals, its reflectance near 633 nm missed the measured one by 4 percentage points in the median, but by 19 to 28 in copper, TiN and AuAl₂, and in an earlier test by 38 in VN."}, "notes": ["The spectrum is that of independent particles, without local fields or spin–orbit coupling. The free electrons' damping isn't calculated, but taken as 0.1 eV. The transitions between bands are smeared by 0.1 eV, and their lifetimes, which would smooth peaks and dips, are left out.", "A reflectance is a flat surface's at normal incidence, and the colour is that of its mirror reflection in daylight. They and ε are means over polarisations. The film is free-standing and has that mean ε, and the sunlight is AM1.5G. The sphere is far smaller than the wavelength, and a value for a range is a mean over photon energy. The dip is the lowest clear local minimum from 390 to 750 nm, and its place is only rough.", "The lowest plasmon is taken as the first energy at which ε₁ rises through zero with an ε₂ under 2, or under 5 if that zero is sharp. The strongest peak of energy loss can lie far higher. Over 8 eV ε₁ often grazes zero, so the plasmon can be many eV wide, and another zero could have counted. Its energy hasn't been tested against measurement."], "structure": {"cell": {"a": 4.311, "b": 6.099, "c": 12.963}, "sites": [["Ti", "2a", 0, 0, 0], ["Ti", "4i", 0, 0, 0.3341], ["Ti", "4j", 0.5, 0, 0.1676], ["Ru", "4h", 0, 0.2489, 0.5], ["Ru", "8l", 0, 0.251, 0.1658], ["As", "2d", 0.5, 0, 0.5]], "relaxed_in": "r²SCAN", "starting_structure": "a guess, made by putting other elements into another crystal's structure, and relaxing or resizing it with learned potentials"}, "values": {"unscreened_plasma_energy_of_free_electrons_eV": 2.57, "least_unscreened_plasma_energy_over_polarisations_eV": 2.27, "polarisation_of_plasmon_and_onset": "along b", "lowest_plasmon_eV": 13.46, "interband_onset_eV": null, "reflectance_percent": {"450 nm": 60, "550 nm": 57, "633 nm": 57, "650 nm": 58}, "permittivity_at_633_nm": {"ε1": 18, "ε2": 33}, "dip_in_reflectance": {"wavelength_nm": 580, "reflectance_percent": 56}, "interband_ε2": {"0.5 eV": 24, "0.75 eV": 15, "1 eV": 16, "1.25 eV": 20, "1.5 eV": 37, "2 eV": 33, "3 eV": 30, "5 eV": 16}, "colour_CIELAB": {"L*": 80, "a*": 0, "b*": -2, "C*": 2}, "sunlight_absorbed_by_an_opaque_piece_percent": 43, "daylight_through_a_10_nm_film_percent": 11, "width_of_hyperbolic_range_eV": 0.0, "absorption_of_a_small_sphere_in_water_um2_per_um3": {"400 to 700 nm": 6.5, "700 to 1350 nm": 1.8}, "mean_interband_ε2_from_800_to_2500_nm": 20}, "ground_state": {"method": "r²SCAN", "program": "dft", "energy_above_hull_meV_per_atom": 17, "magnetic_order": "none"}, "notes_on_the_results": {"notes": ["The free electrons' plasma energy is 2.57 eV (2.3 along a, 3.0 along b and 2.3 along c). The plasmon is given for light polarised along b, where the crystal conducts best. That polarisation's ε₁ first rises through zero at 0.49 eV, but with an ε₂ of 13 that is too damped to count as a plasmon. The lowest zero that is sharp, or has little loss, is the plasmon at 13.46 eV.", "Up to 8 eV, the mean ε₂ of the transitions between bands has local peaks of 42 at 1.6 eV and 37 at 2.5 eV. For light polarised along b, the ε₂ of the transitions between bands is already over 1 at 0.3 eV, the lowest energy that is looked at, so no onset is given. A clear window, in which it stays under 1 just above the plasmon, is looked for only where the plasmon lies under 5 eV.", "At 633 nm, depending on the polarisation, it reflects 56% along a, 56% along b and 59% along c, a contrast of 3 points.", "The absorption of a small sphere of it in water has no strong, clear peak between 0.5 and 5 eV, but rises to 29 μm² per μm³ by 5 eV. The sphere's plasmon needs ε₁ near −3.5 and a small ε₂.", "From 3.43 eV to 3.87 eV, ε₁ is negative for one polarisation and positive for another, and that is the widest of several such stretches. But to count as hyperbolic it has to be larger in size than ε₂ in both, and no such range is 0.05 eV wide. Within that stretch it comes nearest at 3.73 eV, where ε is −0.47 + 29i along a, 1.7 + 26i along b and −1.7 + 25i along c."]}, "run_times": {"this_property": ["r²SCAN single point with independent-particle optics (12 atoms, 360 k-points, 180-point k-mesh for the optics, 195 bands, k·p interpolation between the k-points): 3.7 min on 4 vCPUs (AMD EPYC)."]}}